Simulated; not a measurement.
{"formula": "ScSe", "space_group": "Fm-3m", "property": "barrier to an atom's migration", "of": {"atom": "Se", "mechanism": "interstitial", "path": "the easiest"}, "method": {"name": "r²SCAN in a supercell, on paths from nudged elastic bands in the learned potential PET-MAD", "program": "The DFT code, with UPET 0.3.1 and ASE 3.30 for the paths", "known_error": "For self-interstitials in our tests, plain r²SCAN was within 0.06 eV of the measured barrier in four pure metals, and 0.8 eV above it in platinum."}, "notes": ["The barrier is the least energy, above the lowest form of one isolated interstitial, at which the hops that were found join into an endless path. The energy to make the interstitial, its binding to other defects, and zero-point motion are left out.", "The supercell has 54 atoms and repeats every 11.6 Å, with the crystal's lattice held. The interstitial is neutral, since the crystal is a metal.", "The potential's own figures, the hops' lengths and the size corrections come from structures that the learned potential PET-MAD relaxed and DFT didn't. The potential was trained on r²SCAN.", "Each energy has its own size correction, for the strain between the defect and its periodic copies, which the potential finds in a cell of 324 atoms.", "The search follows a limited number of forms and hops, and can miss a lower path.", "Fixed settings of the search for hops, unless a run says otherwise: BFGS relaxes the defect's forms to 0.015 eV/Å or for 150 steps, whichever comes first. Each hop is first relaxed halfway along, in up to 5 of the roomiest ways past the atoms in between. Only hops that may bear on a barrier, and a few more, get a band, by one of those ways. Another way gets one only if its middle lies below that band's top, so a lower way can be missed. A band starts with 5 to 9 images between its ends, and has springs of 1 eV/Å² and the improved tangent. FIRE moves it to 0.3 eV/Å or for 25 steps, and then, with its top image climbing and looser limits for the others, to 0.04 eV/Å or for 80 steps. A band that passes a resting place is split there. A top image that hasn't settled is then moved on its own, by BFGS. A hop is given up if its ends relax to other places, if over 0.12 eV/Å is left on its top image, or if an atom jumps over 2.2 Å between images. In a larger cell BFGS relaxes each form and saddle to 0.01 eV/Å or for 110 steps, with a saddle kept from moving along its band. Any band still running 120 minutes into the search is stopped, and so is any relaxation at 180 minutes.", "Fixed settings of DFT's correction of a hop: it takes up to 10 quasi-Newton steps, which start from the potential's force constants and move no atom over 0.2 Å. They end once the next is predicted to change the energy by under 0.02 eV, or 0.06 after the last that is allowed, and that change is added. A saddle whose first forces reach 0.15 eV/Å (rms) is also tested by a step off it, if any step is left.", "The remaining notes are on the crystal's structure and ground state.", "A real form can lie above another if it is made at high pressure or temperature. DFT can also misrank two forms, as r²SCAN puts rutile above anatase, and hcp Co above bcc."], "caution": "Some of these results are doubtful; see the notes after them.", "values": {"barrier_eV": 0.08, "path_crosses_the_crystal": "in all three directions", "hops_calculated_in_DFT": [{"between": "form A and form B", "length_Å": 1.32, "direction": "along ⟨111⟩", "saddle_above_the_lowest_form_eV": 0.08}], "energy_above_the_lowest_form_eV": {"form A": 0.0, "form B": 0.03}, "neighbours_of_the_atom_that_moves_farthest": {"at_the_limiting_saddle": "3 Sc at 2.52 to 2.60 Å and 1 Se at 2.68 Å", "nearest_other_atom_there": "Sc at 3.11 Å", "nearest_Sc_there_had_they_not_moved": "2.31 to 2.51 Å"}, "size_correction_in_the_barrier_eV": 0.01, "by_the_learned_potential_alone": {"barrier_eV": 0.21, "energies_along_the_limiting_hop_without_size_correction_eV": [0.0, 0.05, 0.09, 0.13, 0.19, 0.2, 0.2], "limiting_hop_bows_by_Å": 0.0}}, "structure": {"cell": {"a": 5.46}, "sites": [["Sc", "4a", 0, 0, 0], ["Se", "4b", 0.5, 0.5, 0.5]], "relaxed_in": "r²SCAN", "starting_structure": "a measured one from the Crystallography Open Database"}, "ground_state": {"method": "r²SCAN", "program": "dft", "energy_above_hull_meV_per_atom": 33, "magnetic_order": "none"}, "notes_on_the_results": {"notes": ["As the potential relaxes it, without DFT, the interstitial can rest in several forms. Form A is a pair of Se atoms 2.64 Å apart, in place of one on a site of Se. Form B, which is 0.19 eV higher, is at (0.15, 0.22, 0.28), with 4 Sc at 2.49 to 2.63 Å and 4 Se at 2.67 to 3.01 Å. Form C, which is 0.61 eV higher, is a pair of Se atoms 2.37 Å apart, in place of one on a site of Se.", "As the potential relaxes it, form B has equivalent places 0.6 Å apart, which the search counts as one. No saddle was sought for the step between them, so if the path needs that step, the barrier may be higher.", "On the potential's interstitial and saddle, r²SCAN found forces of 0.10 eV/Å (rms). Relaxing them in r²SCAN moved atoms by up to 0.10 Å. That took 1 step for the interstitial and 1 step for the saddle.", "Of 9 candidate hops, the potential has a finished band for 3. With no correction for the cell's size, it has the limiting hop's top at 0.20 eV. The lowest hop that this calculation left to the potential is one from form B to form B, of 0.87 Å, with its top at 0.21 eV. Those with no finished band include one from form B to form B, of 2.05 Å, whose roughly relaxed middle lies at 0.37 eV.", "In the supercell the potential has 0.20 eV for the saddle that limits its own easiest path, and on the same structures, with no atom moved, a second potential, PET-OMat, has 0.20 eV.", "The remaining notes are on the crystal's structure and ground state.", "The crystal lies 33 meV per atom above another structure of this formula, one built by analogy with a form of ScTe, in space group P6_3/mmc."]}, "run_times": {"this_property": ["The learned potential PET-MAD, relaxations and nudged elastic bands for an interstitial's hops, then single points of the smaller cell in PET-OMat (55 atoms, at least 3 paths, minima and saddles relaxed again with 325 atoms): 4.3 min on 16 vCPUs (AMD EPYC).", "The learned potential PET-MAD, finite-difference Hessian to precondition DFT's steps, 3 runs (55 atoms): 34 to 36 s each on 4 vCPUs (AMD EPYC), summing to 1.7 min.", "r²SCAN single point, 6 runs (55 atoms, 4×4×4 k-mesh): 33 s to 2.1 min each on 16 vCPUs (AMD EPYC), summing to 8.2 min.", "Together these used 3.5 vCPU-hours."]}}